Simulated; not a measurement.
{"formula": "ScPt6Zn", "space_group": "P4/mmm", "property": "relaxed structure and formation energy", "method": {"name": "r²SCAN", "program": "our DFT code", "known_error": "On alloys and other crystals with few anions or none in our tests, it missed measured formation enthalpies by 0.05 eV per atom and volumes by 1.5% on average. Its competing phases and elements may have used any of our builds. Put on one zero, their energies agreed within 0.13 meV per atom in nine of ten, but about one magnetic run in fifty ended in another state."}, "notes": ["A learned potential took the relaxation's first steps, and DFT finished it. No distortion of lower symmetry was looked for, except any that an order of spins or orbitals brings, so the crystal may be unstable against one.", "The values with spin–orbit coupling rest on a further run, with no atom moved. All the others leave it out. In our tests on six compounds, our DFT code and VASP differed by 0.01 eV per atom on average in the coupling's effect on the formation energy.", "The hull is built from a list of measured and predicted phases of these elements, in the same method. Most of those were relaxed by a learned potential and then loosely by DFT, which in a few left the potential's cell as it was.", "In our tests the cohesive energies of 22 transition metals missed by 0.4 eV per atom on average, and a compound carries its elements' errors in proportion.", "The states at the Fermi level are averaged over about 0.1 eV.", "A label such as Pt1 counts that element's sites, in the structure's order.", "The formation energy is relative to hcp Sc (ferromagnetic in r²SCAN, unlike the real metal; the moments lower that metal by about 40 meV per Sc atom), fcc Pt and hcp Zn.", "Our list of phases has no other structure of this formula, so none was compared."], "values": {"formation_energy_eV_per_atom": -0.757, "energy_above_hull_meV_per_atom": 0, "cohesive_energy_eV_per_atom": 5.71, "band_gap_eV": 0.0, "states_at_fermi_level_per_eV_per_atom": 0.76, "unenhanced_sommerfeld_coefficient_mJ_per_K2_per_mol_of_atoms": 1.79, "density_g_per_cm3": 17.44, "volume_Å3_per_atom": 15.24, "magnetic_order": "none", "formation_energy_with_spin_orbit_eV_per_atom": -0.728, "band_gap_with_spin_orbit_eV": 0.0, "states_at_fermi_level_with_spin_orbit_per_eV_per_atom": 0.72, "dimensions_of_bonding": 3, "is_polar": false, "nearest_neighbours_Å": {"Pt–Pt": 2.75, "Pt–Zn": 2.75, "Sc–Pt": 2.79}, "neighbours": {"Sc": "12 Pt (4 at 2.79 and 8 at 2.81 Å) [cuboctahedron]", "Pt1": "4 Sc at 2.79 Å and 8 Pt at 2.81 Å [cuboctahedron]", "Pt2": "8 Pt at 2.75 Å and 4 Zn at 2.79 Å [cuboctahedron]", "Pt3": "8 Pt (2 at 2.75, 4 at 2.79 and 2 at 2.81 Å), 2 Zn at 2.75 Å and 2 Sc at 2.81 Å [cuboctahedron]", "Zn": "12 Pt (8 at 2.75 and 4 at 2.79 Å) [cuboctahedron]"}, "shortest_distances_of_other_pairs_Å": {"Sc–Zn": 3.91, "Sc–Sc": 3.95, "Zn–Zn": 3.95}, "lowest_mixture_of_other_formulas": [{"formula": "Sc2Pt9Zn", "space_group": "P4/mmm", "share_of_atoms": 0.75, "formation_energy_eV_per_atom": -0.873, "structure_is_from": "Alexandria"}, {"formula": "Pt3Zn", "space_group": "Pm-3m", "share_of_atoms": 0.25, "formation_energy_eV_per_atom": -0.364, "structure_is_from": "the Materials Project"}], "energy_above_that_mixture_meV_per_atom": -11}, "structure": {"cell": {"a": 3.947, "c": 7.829}, "sites": [["Sc", "1a", 0, 0, 0], ["Pt", "1c", 0.5, 0.5, 0], ["Pt", "1d", 0.5, 0.5, 0.5], ["Pt", "4i", 0, 0.5, 0.2553], ["Zn", "1b", 0, 0, 0.5]], "relaxed_in": "r²SCAN", "before_relaxation": {"source": "a calculated one from the Alexandria database", "space_group": "P4/mmm", "cell": {"a": 3.981, "c": 7.888}, "sites": [["Sc", "1a", 0, 0, 0], ["Pt", "1c", 0.5, 0.5, 0], ["Pt", "1d", 0.5, 0.5, 0.5], ["Pt", "4i", 0, 0.5, 0.2551], ["Zn", "1b", 0, 0, 0.5]]}}, "notes_on_the_results": {"notes": ["The relaxed crystal is itself among the listed phases, one from Alexandria.", "No lower state came from starting with parallel or opposed spins."]}, "run_times": {"relaxation_and_ground_state": ["The learned potential PET-MAD, first guess at the structure, which DFT may not use (8 atoms): 10 s on 4 vCPUs (Intel Xeon).", "Our DFT code, r²SCAN single point, 11 runs (8 atoms): from 9 s (64 k-points, spin-polarised) to 21 s (294 k-points, spin-polarised, light settings) on 4 vCPUs (Intel Xeon), summing to 2.8 min.", "Our DFT code, r²SCAN relaxation (8 atoms, 294 k-points, 6 steps): 19 s on 4 vCPUs (Intel Xeon).", "Our DFT code, r²SCAN relaxation (8 atoms, 810 k-points, 4 steps): 8 s on 16 vCPUs (Intel Xeon).", "Our DFT code, r²SCAN single point with band energies (8 atoms, 384 k-points, bands at 186 k-points): 21 s on 4 vCPUs (Intel Xeon).", "Our DFT code, r²SCAN single point with density of states (8 atoms, 144 k-points, 1,152-point k-mesh for the density of states): 18 s on 4 vCPUs (Intel Xeon).", "Our DFT code, r²SCAN+SOC single point with density of states (8 atoms, 144 k-points, 1,152-point k-mesh for the density of states): 14 s on 16 vCPUs (Intel Xeon).", "Together these used 22 vCPU-minutes."]}}